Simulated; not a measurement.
{"material": "amorphous SiO₂/largely crystalline HfO₂ with an oxide layer of 75% Li and 25% Al", "family": "dipole layers between amorphous silica and largely crystalline hafnia", "design": {"dopant": "Al", "codopant": "Li", "share": 75}, "added_cations_1e14_per_cm2": {"Al": 1.81, "Li": 5.44}, "method": "Learned potentials made this structure. NEP89 quenched the two films, and PET-MAD relaxed them, and then, with every mass set to 25 u, melted the middle of the stack at 5000 K, held it at 3200 K for 4.5 ps, cooled it to 1400 K in 9 ps and then to 100 K, and relaxed it. r²SCAN at 500 eV (PAW, Γ point, dipole correction) then relaxed it for up to 12 steps, towards 0.12 eV/Å. Atoms tagged 0 stayed where the potentials put them, and those tagged 2 moved as one body. The undoped stacks' and crystalline oxides' values were calculated beforehand in the DFT code, with the same PAW files. A threshold shift is the vacuum step of a blank, which is the same stack with a layer of HfO₂, less this stack's.", "check_against_measurements": "This method missed its check: for six elements, differences between mean shifts were 0.32 V off, where 0.25 was allowed and predicting no change gives 0.44. That supports a large change's direction, and not its size. The other quantities are unchecked. Measured with Al alone, in other stacks: +40 mV for each 10¹⁴/cm² (Suarez-Segovia et al., IEEE Electron Device Letters), and +0.12 V for 0.56 nm of its oxide (Zheng et al., IEEE Transactions on Electron Devices, 2022). No measured shift was compared for Li.", "limits": "There is no silicon channel, gate metal or fixed charge, and the layer was put at the interface by hand. The potentials have no explicit long-range electrostatics. PET-MAD's energies favour large dipoles more than r²SCAN's do, so it probably exaggerates differences between layers. The slab's free faces can set its gap. The melt's height is fixed by an assumed volume for each oxide, which the added thickness mostly repeats.", "note": "This is one small glass. Its step scatters from glass to glass by 0.6 to 1.2 V, depending on the layer, so only the mean of many is a prediction. A state's shares are as the DFT code divides it among the atoms, and another division would give other shares.", "zero_of_the_shifts": "The blank only adds HfO₂ to HfO₂, which should shift nothing, yet its vacuum step lies 0.26 ± 0.05 V from that of the stack with no layer, for an unknown cause. So the zero of these shifts is unsure by about that much, and those from the blank were mostly more negative than the measured ones.", "threshold_shift_of_all_cells_V": {"mean": -0.633, "standard_error": 0.081, "cells": 126, "mean_from_the_stack_with_no_layer": -0.372}, "r2SCAN": {"vacuum_step_hafnia_less_silica_eV": -0.909, "slab_gap_eV": 3.732, "highest_filled_state_shares": {"O": 0.95, "Si": 0.02, "Hf": 0.03, "Li": 0.01, "Al": 0.0}, "lowest_empty_state_shares": {"O": 0.49, "Si": 0.0, "Hf": 0.51, "Li": 0.0, "Al": 0.0}, "threshold_shift_V": -0.43, "largest_force_left_eV_per_angstrom": 0.114, "dopants": {"Al": {"effective_coordination_number": 3.92, "oxygen_bond_angstrom": 1.755, "share_of_its_oxygens_on_Si": 0.12, "share_of_its_oxygens_on_Hf": 1.0}, "Li": {"effective_coordination_number": 3.36, "oxygen_bond_angstrom": 2.001, "share_of_its_oxygens_on_Si": 0.68, "share_of_its_oxygens_on_Hf": 0.58}}, "Si_O_Si_bridges": 42, "oxygens_on_one_Si": 13, "O_O_bonds": 0}, "structure_from_the_learned_potentials": {"cell_angstrom": [10.5, 10.5, 28.0], "elements": "O Si O O O O Si O O O Si O O O Si O O Si O Si O Si O O O Si O Si Si O Si Si O O O O Si O O O O O Si O O O O O Si Si Si Si O O O O O O O O Si O O Si Si Si O O Si O Si O Hf O O O Hf Hf Hf O O O Hf Hf O O O Hf Hf O O Hf O O O O Hf O O Hf Hf Hf O O O O O O Hf O Hf O O O O O Hf O Hf Hf O Hf O Hf O O O O O O Hf O Hf O O O O O Hf Hf O O O O Li O Al O Li Li Al O O Li Li O O Li", "tags": "10101111011001011011101010001011110111000010000100101010010000010110110022222221112212211212111112211222112221112121212121212121221122121211121111111111111111", "positions_angstrom": [[2.516, 8.424, 14.379], [9.276, 6.598, 9.008], [3.838, 7.701, 10.271], [2.996, 5.014, 5.291], [6.167, 2.174, 11.052], [7.236, 4.551, 11.58], [2.337, 1.455, 12.182], [6.438, 6.671, 14.464], [1.563, 6.036, 7.022], [9.095, 6.071, 10.535], [9.039, 2.397, 12.633], [9.256, 2.443, 7.576], [2.486, 1.594, 9.016], [7.418, 8.786, 13.034], [8.118, 1.306, 7.465], [8.78, 1.801, 11.12], [5.161, 3.729, 13.042], [5.619, 5.34, 8.562], [2.232, 8.876, 11.672], [3.624, 9.454, 10.792], [10.03, 7.903, 17.292], [3.418, 9.474, 7.545], [4.118, 1.356, 15.234], [8.483, 7.932, 8.49], [6.486, 7.557, 10.932], [4.455, 5.193, 5.994], [5.246, 6.572, 5.632], [1.819, 4.564, 6.359], [1.712, 9.228, 13.204], [4.248, 5.209, 7.652], [4.642, 10.431, 15.813], [1.734, 2.828, 9.864], [3.388, 0.63, 11.243], [1.888, 0.361, 13.335], [0.328, 7.123, 8.955], [4.993, 9.424, 11.764], [7.724, 7.391, 13.871], [2.92, 3.757, 10.346], [0.644, 3.569, 8.863], [4.739, 2.2, 7.708], [10.146, 8.079, 6.581], [4.772, 8.794, 6.97], [8.677, 5.216, 11.872], [6.522, 4.073, 8.043], [7.016, 1.912, 6.431], [3.622, 9.763, 9.148], [6.17, 6.789, 8.09], [7.314, 10.171, 10.861], [5.922, 2.996, 6.952], [5.887, 7.631, 6.717], [7.407, 1.233, 10.483], [8.675, 8.676, 7.064], [9.652, 1.297, 13.662], [8.685, 10.321, 7.113], [1.13, 1.988, 11.168], [0.257, 4.085, 6.256], [2.465, 3.141, 6.88], [9.623, 3.942, 12.373], [2.119, 8.528, 7.398], [7.323, 1.287, 8.879], [10.026, 3.853, 7.709], [3.101, 0.407, 6.812], [5.366, 3.873, 5.692], [6.544, 9.009, 11.654], [0.922, 7.451, 7.461], [6.451, 3.297, 12.274], [8.644, 6.315, 13.058], [9.201, 5.213, 8.109], [5.003, 6.817, 10.978], [5.246, 5.432, 10.116], [3.167, 1.871, 7.56], [7.318, 8.254, 6.227], [9.525, 2.374, 21.179], [8.17, 9.378, 22.64], [2.919, 5.873, 22.65], [8.169, 5.873, 22.641], [9.538, 5.872, 21.172], [6.868, 4.121, 22.278], [9.537, 9.375, 21.171], [1.381, 9.735, 18.425], [9.09, 9.649, 19.029], [4.246, 9.37, 19.103], [1.623, 7.623, 22.279], [6.874, 7.624, 22.271], [8.77, 5.316, 16.504], [8.111, 0.638, 20.689], [5.72, 2.376, 22.707], [10.379, 0.477, 17.92], [8.509, 7.734, 18.611], [2.861, 4.116, 20.698], [4.254, 2.152, 19.008], [1.615, 0.626, 22.286], [5.313, 3.851, 16.181], [1.563, 1.689, 17.761], [0.626, 4.443, 17.967], [1.954, 3.256, 15.433], [4.414, 7.228, 14.434], [0.467, 2.374, 22.709], [5.39, 4.121, 20.894], [5.208, 3.861, 18.112], [2.149, 5.44, 18.831], [4.285, 5.874, 21.177], [0.142, 4.121, 20.896], [5.73, 5.879, 22.699], [8.629, 0.407, 16.682], [9.433, 2.139, 18.797], [2.874, 7.626, 20.695], [5.389, 0.628, 20.895], [4.273, 2.375, 21.186], [0.876, 6.738, 15.554], [3.087, 0.442, 18.527], [2.415, 7.176, 17.939], [5.731, 9.372, 22.701], [5.076, 9.252, 14.83], [5.4, 7.625, 20.883], [5.75, 0.268, 17.034], [6.868, 0.626, 22.278], [9.301, 5.915, 19.138], [4.285, 9.375, 21.179], [9.493, 10.077, 14.687], [2.911, 2.377, 22.667], [4.788, 7.591, 18.239], [8.112, 4.115, 20.69], [8.55, 4.247, 18.25], [0.478, 5.877, 22.703], [2.882, 2.696, 13.01], [2.919, 9.377, 22.651], [3.299, 9.884, 16.701], [0.141, 0.628, 20.896], [2.86, 0.637, 20.7], [3.944, 3.436, 14.705], [4.636, 7.043, 16.433], [1.616, 4.121, 22.286], [8.162, 2.376, 22.658], [3.11, 4.166, 17.718], [0.152, 7.624, 20.886], [6.963, 2.628, 18.194], [8.125, 7.626, 20.685], [7.301, 0.707, 18.159], [1.58, 8.382, 16.579], [6.776, 5.165, 18.219], [0.477, 9.371, 22.702], [4.318, 5.783, 19.102], [6.707, 8.192, 18.104], [1.699, 5.208, 14.919], [4.52, 6.562, 12.47], [1.677, 3.309, 17.119], [0.488, 10.201, 15.948], [6.588, 5.472, 16.06], [2.106, 1.309, 15.01], [9.713, 6.707, 15.996], [3.486, 5.398, 14.563], [8.716, 7.966, 15.05], [3.575, 4.29, 11.985], [4.263, 2.092, 10.22], [7.536, 2.603, 13.264], [0.111, 9.048, 13.42], [1.962, 7.321, 10.434]]}, "structure_after_r2SCAN": {"cell_angstrom": [10.5, 10.5, 28.0], "elements": "O Si O O O O Si O O O Si O O O Si O O Si O Si O Si O O O Si O Si Si O Si Si O O O O Si O O O O O Si O O O O O Si Si Si Si O O O O O O O O Si O O Si Si Si O O Si O Si O Hf O O O Hf Hf Hf O O O Hf Hf O O O Hf Hf O O Hf O O O O Hf O O Hf Hf Hf O O O O O O Hf O Hf O O O O O Hf O Hf Hf O Hf O Hf O O O O O O Hf O Hf O O O O O Hf Hf O O O O Li O Al O Li Li Al O O Li Li O O Li", "tags": "10101111011001011011101010001011110111000010000100101010010000010110110022222221112212211212111112211222112221112121212121212121221122121211121111111111111111", "positions_angstrom": [[2.277, 8.314, 14.235], [9.276, 6.598, 9.008], [3.734, 7.665, 10.183], [2.996, 5.014, 5.291], [6.075, 2.159, 11.031], [7.158, 4.518, 11.514], [2.214, 1.374, 12.124], [6.207, 6.629, 14.298], [1.563, 6.036, 7.022], [9.063, 6.058, 10.528], [8.931, 2.378, 12.637], [9.256, 2.443, 7.576], [2.486, 1.594, 9.016], [7.298, 8.793, 13.01], [8.118, 1.306, 7.465], [8.679, 1.746, 11.14], [5.054, 3.718, 13.0], [5.619, 5.34, 8.562], [2.078, 8.82, 11.567], [3.507, 9.399, 10.764], [9.844, 7.675, 17.165], [3.418, 9.474, 7.545], [3.902, 1.262, 15.174], [8.483, 7.932, 8.49], [6.358, 7.518, 10.956], [4.455, 5.193, 5.994], [5.246, 6.572, 5.632], [1.819, 4.564, 6.359], [1.492, 9.164, 13.081], [4.248, 5.209, 7.652], [4.425, 10.313, 15.691], [1.712, 2.818, 9.855], [3.281, 0.552, 11.22], [1.715, 0.287, 13.255], [0.328, 7.123, 8.955], [4.828, 9.324, 11.796], [7.529, 7.344, 13.799], [2.882, 3.754, 10.347], [0.644, 3.569, 8.863], [4.739, 2.2, 7.708], [10.146, 8.079, 6.581], [4.772, 8.794, 6.97], [8.588, 5.186, 11.837], [6.522, 4.073, 8.043], [7.016, 1.912, 6.431], [3.622, 9.763, 9.148], [6.17, 6.789, 8.09], [7.116, 10.155, 10.828], [5.922, 2.996, 6.952], [5.887, 7.631, 6.717], [7.312, 1.211, 10.476], [8.675, 8.676, 7.064], [9.52, 1.266, 13.649], [8.685, 10.321, 7.113], [1.047, 1.948, 11.097], [0.257, 4.085, 6.256], [2.465, 3.141, 6.88], [9.532, 3.92, 12.364], [2.119, 8.528, 7.398], [7.323, 1.287, 8.879], [10.026, 3.853, 7.709], [3.101, 0.407, 6.812], [5.366, 3.873, 5.692], [6.389, 8.987, 11.646], [0.922, 7.451, 7.461], [6.35, 3.295, 12.242], [8.494, 6.282, 13.022], [9.201, 5.213, 8.109], [4.874, 6.777, 10.916], [5.191, 5.401, 10.088], [3.167, 1.871, 7.56], [7.318, 8.254, 6.227], [9.211, 2.182, 20.957], [7.856, 9.185, 22.418], [2.606, 5.681, 22.428], [7.856, 5.681, 22.419], [9.224, 5.68, 20.951], [6.555, 3.929, 22.057], [9.224, 9.182, 20.949], [1.134, 9.561, 18.253], [8.795, 9.46, 18.808], [3.957, 9.184, 18.897], [1.309, 7.431, 22.058], [6.561, 7.432, 22.049], [8.478, 5.188, 16.302], [7.798, 0.445, 20.468], [5.406, 2.183, 22.486], [10.142, 0.271, 17.728], [8.24, 7.532, 18.39], [2.548, 3.924, 20.477], [3.966, 1.989, 18.813], [1.301, 0.433, 22.065], [5.124, 3.764, 16.033], [1.296, 1.506, 17.508], [0.344, 4.255, 17.722], [1.707, 3.107, 15.211], [4.169, 7.144, 14.287], [0.154, 2.182, 22.487], [5.077, 3.929, 20.673], [4.945, 3.711, 17.949], [1.855, 5.241, 18.612], [3.972, 5.682, 20.955], [-0.172, 3.929, 20.674], [5.416, 5.687, 22.477], [8.377, 0.259, 16.481], [9.126, 1.926, 18.589], [2.56, 7.434, 20.473], [5.076, 0.436, 20.673], [3.96, 2.183, 20.964], [0.625, 6.588, 15.317], [2.839, 0.284, 18.311], [2.148, 6.975, 17.748], [5.417, 9.18, 22.479], [4.864, 9.164, 14.677], [5.087, 7.433, 20.661], [5.504, 0.104, 16.947], [6.554, 0.434, 22.056], [9.033, 5.72, 18.929], [3.971, 9.183, 20.957], [9.224, 9.975, 14.545], [2.597, 2.184, 22.446], [4.522, 7.412, 18.074], [7.798, 3.922, 20.469], [8.263, 4.076, 18.043], [0.164, 5.685, 22.482], [2.814, 2.619, 12.886], [2.605, 9.184, 22.429], [3.048, 9.733, 16.505], [-0.172, 0.436, 20.674], [2.547, 0.445, 20.478], [3.734, 3.355, 14.596], [4.342, 6.929, 16.258], [1.303, 3.929, 22.064], [7.848, 2.183, 22.437], [2.835, 3.969, 17.504], [-0.162, 7.432, 20.664], [6.687, 2.481, 18.037], [7.811, 7.434, 20.464], [7.107, 0.577, 18.02], [1.339, 8.198, 16.393], [6.514, 5.027, 18.05], [0.164, 9.179, 22.48], [4.029, 5.582, 18.887], [6.433, 7.964, 17.907], [1.438, 5.052, 14.678], [4.273, 6.436, 12.344], [1.402, 3.131, 16.885], [0.234, 9.992, 15.793], [6.382, 5.324, 15.878], [1.9, 1.135, 14.975], [9.488, 6.54, 15.829], [3.238, 5.296, 14.408], [8.498, 7.885, 15.0], [3.487, 4.382, 11.979], [4.195, 2.097, 10.293], [7.428, 2.618, 13.249], [-0.111, 9.004, 13.25], [1.882, 7.234, 10.405]]}, "run_times": ["melt and quench of 2 cells with the learned potential PET-MAD, 64 runs (158 atoms): 1,994 to 8,509 s each on 4 vCPUs (AMD EPYC, Intel Xeon).", "r²SCAN relaxation, 126 runs (158 atoms): 89 to 1,089 s each on 16 vCPUs (AMD EPYC, Intel Xeon).", "HSE06 single point, 4 runs (158 atoms): 384 to 628 s each on 16 vCPUs (AMD EPYC, Intel Xeon)."]}